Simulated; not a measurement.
{"formula": "La5InSe8", "space_group": "I-4", "property": "spin–orbit splittings at the band edges", "method": {"name": "r²SCAN with spin–orbit coupling", "program": "dft", "known_error": "In our tests on 11 semiconductors with no atom heavier than tellurium, r²SCAN's split-off energies were typically 5% under the measured ones (in Carrier and Wei, arXiv:cond-mat/0403409), while its gaps are usually too narrow, and its spin splittings have had only one test against measurement (Sakano et al., arXiv:1205.3005)."}, "notes": ["The bands, and so the gap, were made self-consistent with spin–orbit coupling, with no atom moved.", "Coordinates of k are in the reciprocal axes of the conventional cell."], "caution": "The crystal's structure or ground state is in some doubt; see the notes after the results.", "structure": {"cell": {"a": 9.14, "c": 9.047}, "sites": [["La", "2a", 0, 0, 0], ["La", "8g", 0.1323, 0.248, 0.6203], ["In", "2c", 0, 0.5, 0.25], ["Se", "8g", 0.075, 0.3196, 0.9396], ["Se", "8g", 0.0769, 0.1666, 0.2998]], "relaxed_in": "r²SCAN+rVV10", "starting_structure": "a guess, made by putting other elements into another crystal's structure, and relaxing or resizing it with learned potentials"}, "values": {"r²SCAN_gap_without_the_coupling_eV": 0.95, "r²SCAN_gap_with_the_coupling_eV": 0.95, "valence_top_at": "zone-boundary point k = (0.5, 0.5, 0)", "conduction_bottom_at": "Γ", "valence_spin_splitting_meV": 0, "valence_spin_splitting_coefficient_α_eV_Å": 0.09, "conduction_spin_splitting_meV": 0, "conduction_spin_splitting_coefficient_α_eV_Å": "under 0.05"}, "ground_state": {"method": "r²SCAN+rVV10", "program": "dft", "energy_above_hull_meV_per_atom": 16, "magnetic_order": "none"}, "notes_on_the_results": {"notes": ["Without the coupling, neither edge is a threefold level that lies clear of the other bands, so no split-off energy is given.", "Spins at the valence edge: the band's two branches lie within 1 meV of each other. Near the zone-boundary point k = (0.5, 0.5, 0) they part by 2αk, with a linear coefficient α of 0.09 eV Å roughly along [3 −1 0] and 0.05 across it. The spins mix Rashba's pattern with a radial one. Their component along any one axis makes up at most 60% of their squared length, with each direction of k weighted by its splitting squared. The points that are equivalent to it, or nearly, have other axes, and over them all the share is 41%. Rashba's pattern makes up 51% of the spins' squared length, with the same weights.", "Spins at the conduction edge: the band's two branches lie within 1 meV of each other. Near Γ they have no splitting that is linear in k, or one with a coefficient under 0.05 eV Å. The fit gives about 0.017, which is too small to be resolved here.", "The remaining notes are on the crystal's structure and ground state.", "At its size, the gap in r²SCAN+rVV10 is typically 20 to 40% too narrow, by our tests, and can be under half the real one."]}, "run_times": {"this_property": ["r²SCAN single point, 2 runs (14 atoms): 15 s (3×3×3 k-mesh) and 31 s (96 k-points) on 4 vCPUs (AMD EPYC).", "r²SCAN single point with band energies (14 atoms, 4×4×4 k-mesh, bands at 54 k-points): 27 s on 16 vCPUs (Intel Xeon).", "r²SCAN single point with band energies, 2 runs (14 atoms, 4×4×4 k-mesh): 31 s (bands at 8 k-points) and 50 s (bands at 15 k-points) on 4 vCPUs (AMD EPYC).", "r²SCAN+SOC single point with band energies (14 atoms, 45 k-points, with a search for the band edges over many further k-points): 96 s on 16 vCPUs (AMD EPYC).", "Together these used 41 vCPU-minutes."]}}